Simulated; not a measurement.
{"formula": "CrF2", "space_group": "P2_1/c", "property": "relaxed structure and ground state", "method": {"name": "r²SCAN", "program": "ABINIT 10.8.3", "in_general": "The crystal is relaxed with density functional theory in ABINIT, a plane-wave PAW code, using r²SCAN, a meta-GGA functional, with spin. DFT starts from a learned potential's guess (PET-MAD or PET-OMat) where that lies near the starting structure, and from the starting structure too where the guess goes far. A few collinear magnetic orders are tried wherever a moment survives, and the relaxation keeps the starting symmetry unless such an order lowers it. All this is at 0 K, for perfectly ordered crystals, without zero-point energy, spin–orbit coupling, a Hubbard U or long-range dispersion forces. ABINIT's PAW files are the JTH set, which was made with PBE.", "caveats": ["With this program's PAW files, the formation energies of some oxides, nitrides and fluorides lay 0.04 to 0.07 eV per atom from another program's in tests."]}, "caution": "Some of these results are doubtful; see the notes after them.", "structure": {"cell": {"a": 3.586, "b": 4.655, "c": 5.506, "beta": 121.65}, "sites": [["Cr", "2a", 0, 0, 0], ["F", "4e", 0.2432, 0.1947, 0.7921]], "relaxed_in": "r²SCAN", "starting_structure": "a measured one from the Crystallography Open Database", "before_relaxation": {"space_group": "P2_1/c", "cell": {"a": 3.505, "b": 4.718, "c": 5.561, "beta": 122.27}, "sites": [["Cr", "2a", 0, 0, 0], ["F", "4e", 0.253, 0.203, 0.797]]}}, "values": {"volume_Å3_per_atom": 13.04, "density_g_per_cm3": 3.82, "formation_energy_eV_per_atom": -2.715, "band_gap_eV": 1.45, "least_direct_gap_eV": 1.55, "magnetic_order": "ferromagnetic", "net_spin_moment_μB_per_formula_unit": 4.0, "largest_atomic_spin_moment_μB": 3.09}, "measured": ["Measured at an unlisted temperature: a = 3.505 Å, b = 4.718 Å, c = 5.561 Å and β = 122.27° (Wyckoff, Crystal Structures, volume 1, 1963; COD 9009095). The relaxed volume is 0.6% larger. In the measured cell, the relaxed fractional coordinates put every atom within 0.05 Å of its measured place."], "notes_on_the_results": {"notes": ["Relaxed CrF₂: space group P2_1/c, 6 atoms in the primitive cell, 13.04 Å³ per atom, 3.82 g/cm³", "Neighbours: Cr has 6 F (2 at 1.97, 2 at 1.99 and 2 at 2.50 Å) [CrF₆ octahedron, uneven bonds, angles 74 to 106°]. F has 3 Cr (1 at 1.97, 1 at 1.99 and 1 at 2.50 Å, the nearest two 131° apart). The shortest Cr–Cr distance is 3.59 Å.", "The strongest bonds, judged by their lengths, form a three-dimensional network, which would be layers without the Cr–F bonds of 2.50 Å or more.", "Formation energy: −2.715 eV per atom, from antiferromagnetic bcc Cr (space group Im-3m) and F₂ molecules.", "Magnetism: undecided, since the lowest states are too close to rank with confidence. One has opposed spins and no net moment, and the results here are for another, which is ferromagnetic, with a net moment of 4.00 μB per formula unit (μ₀M = 1.192 T). The moments within atomic spheres, whose radii are about 0.4 of each atom's shortest bond and so grow with it, are Cr 3.09, F 0.03 μB.", "This is the lowest state found from ten collinear starts. On the structure relaxed from parallel spins, rougher runs with fewer k-points give the states these energies in meV per Cr, by the share of Cr–Cr pairs that are opposed: parallel, 0; none at 3.58 Å, half at 3.61 Å and none at 4.66 Å, +1.9; none at 3.58 Å, half at 3.61 Å and all at 4.66 Å, +2.0; none at 3.58 Å, all at 3.61 Å and none at 4.66 Å, +3.3; all at 3.58 Å, all at 3.61 Å and none at 4.66 Å, +7.1. With each relaxed and with the full k-points, the best other state of short period lies 2.8 meV per Cr higher. An order that turns over less often, as with two layers up and two down, or unevenly, as with one spin in four, lies closer to parallel spins, at +1.8 meV per Cr with the full k-points, but isn't counted as the best other state. The gap depends on the order: in r²SCAN and on the same k-points, the other state, with opposed spins and no net moment, has a gap that is 0.35 eV wider. The list leaves out further states, from +10.2 up.", "Band gap (r²SCAN): 1.45 eV, indirect, from the zone-boundary point k = (0, 0.5, 0.5) to a point near k = (0.25, 0, −0.08). Both edges belong to the majority spin. The least direct gap within one spin is 1.55 eV, at a point near k = (0.13, 0, −0.03). Here k is in the reciprocal axes of the conventional cell."]}, "run_times": {"this_calculation": ["ABINIT, r²SCAN single point, 17 runs (spin-polarised, light settings): from 84 s (6 atoms, 60 k-points) to 3.9 min (12 atoms, 32 k-points) on 16 vCPUs (AMD EPYC), summing to 39 min.", "The learned potential PET-OMat, finite-difference Hessian to precondition DFT's relaxation, 6 runs: from 10 s (6 atoms) to 13 s (12 atoms) on 4 vCPUs (AMD EPYC), summing to 72 s.", "ABINIT, r²SCAN relaxation, 6 runs (spin-polarised): from 6.3 min (6 atoms, 60 k-points, 5 steps) to 28 min (12 atoms, 144 k-points, 3 steps) on 16 vCPUs (AMD EPYC), summing to 2.1 h.", "ABINIT, r²SCAN single point with band energies (6 atoms, 288 k-points, bands at 276 k-points, spin-polarised): 9.0 min on 16 vCPUs (Intel Xeon).", "Together these used 47 vCPU-hours."]}}